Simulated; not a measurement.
{"formula": "V5As3", "space_group": "I4/mcm", "property": "magnetic moments under pressure", "method": {"name": "r²SCAN, from cells of slightly less and more volume with the shape and atoms relaxed, at 0 K", "program": "dft", "known_error": "In our tests of r²SCAN on three strongly magnetic metals, the net moment's fall with pressure was within 12% of the measured one in two of them, but three times too small in YFe₂, and in 29 crystals whose d ln m/d ln V was 1 or more, another meta-GGA found no magnetic order in half, and typically differed by a factor of two in the rest."}, "notes": ["r²SCAN can give V, Cr or Mn moments that are too large, or that the real metal lacks, and may then make it far too soft. In one test, on ten metals in which a third or more of the atoms were of those elements and had at least 1 μB, three bulk moduli were 24 to 43% below the measured ones, and the rest within 18%.", "The remaining notes are on the crystal's structure and ground state.", "A real form can lie above another if it is made at high pressure or temperature. DFT can also misrank two forms, as r²SCAN puts rutile above anatase, and hcp Co above bcc.", "r²SCAN can give a metal moments that are too large, or that the real one lacks, and can choose the wrong order."], "caution": "The crystal's structure or ground state is in some doubt; see the notes after the results.", "structure": {"cell": {"a": 9.513, "c": 4.906}, "sites": [["V", "4b", 0, 0.5, 0.25], ["V", "16k", 0.0801, 0.2272, 0], ["As", "4a", 0, 0, 0.25], ["As", "8h", 0.1625, 0.6625, 0]], "relaxed_in": "r²SCAN", "starting_structure": "a calculated one from the Materials Project"}, "values": {"log_moment_slope_with_log_volume": 7.65, "hydrostatic_bulk_modulus_GPa": 115}, "ground_state": {"method": "r²SCAN", "program": "dft", "energy_above_hull_meV_per_atom": 99, "magnetic_order": "antiferromagnetic"}, "notes_on_the_results": {"notes": ["With 2% less and more volume (steps of 0.02 in ln V), and the shape and atoms relaxed, in the same magnetic order, the pressure changes by +2.41 and −2.18 GPa, which is a bulk modulus of 115 GPa. Each 1% of volume changes a by 0.31% and c by 0.37%.", "The integral of the spin density's size, which is 0.67 μB per atom, changes by −16.35% when squeezed and by +14.26% when stretched, so d ln m/d ln V is 7.65.", "The remaining notes are on the crystal's structure and ground state.", "Another structure of this formula, one from the Materials Project in space group Pnma, lies 74 meV per atom below the crystal."]}, "run_times": {"this_property": ["r²SCAN relaxation in a fixed cell, 7 runs (16 atoms, 384 k-points, spin-polarised): from 31 s (2 steps) to 50 s (3 steps) on 16 vCPUs (AMD EPYC), summing to 4.7 min."]}}